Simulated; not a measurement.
{"formula": "SrNb4Se8", "space_group": "C2/m", "property": "orbital make-up of the electronic states", "method": {"name": "r²SCAN+rVV10, with Löwdin's projections of the states", "program": "our DFT code", "known_error": "In our tests on 61 crystals, our DFT code and VASP agreed within 0.05 eV on a centre and 1 point on a share nine times in ten, but another choice of orbitals often changes a share by 10 to 60% of itself, and typically moves a centre by 0.1 eV, or by 0.3 for an early metal's d and 0.7 for a metal's p."}, "notes": ["Our DFT code projects the states on free atoms' orbitals, made orthogonal by Löwdin's method, and our own script averages over energy, so counts and shares are approximate.", "A shell's centre is the mean energy of the middle 80% of its filled states, over all its element's atoms, and its marks are the means around their 10% and 90% points. Its count includes its share of the bonds, so a formally empty shell has one too.", "Energies are from the Fermi level, and states are counted down to −17 eV. A shell may have gaps between its marks, so its centre is a mean and needn't be a level. Weight in a distant band can pull a mark far out, and the centre too.", "Densities of states are of both spins, and are converged to about 5%, except beside narrow peaks and in dips. Those at the Fermi level are averaged over about 0.1 eV, so beside a steep edge they take in its tail.", "The rest of the states lies in shells that aren't named, such as most elements' outer s, or in no orbital, as between the atoms. Most metals' empty p shells aren't projected on, so their neighbours' counts and shares take in part of that weight.", "The empty d shell of Sr is projected on for the shares, and not for the counts.", "The d shell of Sr is wide enough to take in part of the neighbours' states, so its weight at the Fermi level can be too high.", "These states are calculated without spin–orbit coupling, which would split Se 4p.", "The remaining notes are on the crystal's structure and ground state.", "r²SCAN+rVV10 can give a metal moments that are too large, or that the real one lacks, and can choose the wrong order."], "caution": "The crystal's structure or ground state is in some doubt; see the notes after the results.", "structure": {"cell": {"a": 12.342, "b": 7.179, "c": 9.337, "beta": 127.13}, "sites": [["Sr", "2a", 0, 0, 0], ["Nb", "4h", 0, 0.2976, 0.5], ["Nb", "4i", 0.2769, 0, 0.5043], ["Se", "4i", -0.0031, 0, 0.6768], ["Se", "4i", 0.4668, 0, 0.2455], ["Se", "8j", 0.236, 0.2568, 0.2851]], "relaxed_in": "r²SCAN+rVV10", "starting_structure": "a calculated one from the Alexandria database"}, "values": {"filled_shells": {"Nb 4d": {"electrons_per_atom": 4.0, "centre_eV": -2.73, "lower_mark_eV": null, "upper_mark_eV": -0.4}, "Se 4p": {"electrons_per_atom": 4.5, "centre_eV": -3.05, "lower_mark_eV": -4.8, "upper_mark_eV": -1.2}}, "states_at_the_fermi_level_per_eV_per_atom": 0.069, "mean_states_per_eV_per_atom_in_ranges_from_the_fermi_level": {"−1.5 to 0 eV": 0.51, "−0.3 to 0 eV": 0.33, "0 to 0.3 eV": 0.12, "0 to 1.5 eV": 0.33}, "shares_at_the_fermi_level_percent": {"Nb 4d": 72, "Se 4p": 22, "Sr 4d": 2, "the rest": 4}, "states_at_the_fermi_level_per_eV_per_atom_of_its_element": {"Sr 4d": 0.015, "Nb 4d": 0.16, "Se 4p": 0.025}}, "ground_state": {"method": "r²SCAN+rVV10", "program": "our DFT code", "energy_above_hull_meV_per_atom": 76, "magnetic_order": "antiferromagnetic"}, "notes_on_the_results": {"notes": ["Part of Nb 4d lies far down, among the s bands, which pull its lower mark down to −7.7 eV, so that isn't given as a value.", "Within 1.5 eV of the Fermi level the density of states, per eV and atom and averaged over about 0.1 eV, is highest (1.14) at −0.50 eV. It stays above half of that from −0.68 to −0.23 eV. Within 1.5 eV of the Fermi level it is lowest (0.063) at +0.05 eV.", "The remaining notes are on the crystal's structure and ground state.", "The ground state's bands, in r²SCAN+rVV10, touch or overlap only slightly, and that functional can close a real gap."]}, "run_times": {"this_property": ["Our DFT code, r²SCAN+rVV10 single point with density of states, 2 runs (13 atoms, 7×7×7 k-mesh, 12×12×12 k-mesh for the density of states, spin-polarised): 14 to 18 min each on 16 vCPUs (Intel Xeon).", "Of these, the runs added for the analysis of the shells (methods run: r²SCAN+rVV10) used 3.7 vCPU-hours.", "Of these, the runs added for the analysis of the Fermi level (methods run: r²SCAN+rVV10) used 4.9 vCPU-hours.", "A calculation may also rest on runs that weren't added for it."]}}